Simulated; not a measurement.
{"formula": "MnSn2", "space_group": "I4/mcm", "property": "Raman spectrum", "method": {"name": "harmonic modes at Γ, from force constants by displacements in r²SCAN", "program": "The DFT code, with our own scripts for the modes and their symmetries", "known_error": "In our tests on 8 metals, half of 23 measured Raman lines were met within 2.1%, but three were 13 to 15% off."}, "notes": ["The lines' areas aren't calculated.", "Scattering by magnons is left out.", "The k-points can move a metal's low modes far: in our tests a denser mesh raised one by half in one metal, and made a large imaginary one real in another.", "The values leave out spin–orbit coupling.", "The remaining notes are on the crystal's structure and ground state.", "r²SCAN puts grey tin, the reference for Sn, about 0.1 eV per atom too far below white tin, the metal (against the real difference in Mehl et al., arXiv:2010.07168). So a metal's formation energy can be about 0.1 eV too high for each Sn atom, as our fit to measured intermetallics also finds, with a wide scatter. That changes its energy above the hull only where elemental Sn is a competing phase.", "r²SCAN can give a metal moments that are too large, or that the real one lacks, and can choose the wrong order.", "r²SCAN's large moments on Mn made several metals' volumes over 5% too large in our tests."], "caution": "Some of these results are doubtful; see the notes after them.", "structure": {"cell": {"a": 6.733, "c": 5.577}, "sites": [["Mn", "4a", 0, 0, 0.25], ["Sn", "8h", 0.1656, 0.6656, 0]], "relaxed_in": "r²SCAN", "starting_structure": "a measured one from the Crystallography Open Database"}, "values": {"lines_allowed_by_symmetry": 5, "strongest_line_cm-1": null, "strongest_line_percent_of_area": null, "strongest_line_efficiency_1e-9_per_cm_per_sr": null, "total_efficiency_1e-9_per_cm_per_sr": null, "lines": [{"frequency_cm-1": 103, "symmetry": "A1g", "kinetic_energy_and_motion": "Sn 100%"}, {"frequency_cm-1": 105, "symmetry": "Eg", "kinetic_energy_and_motion": "Sn 91%"}, {"frequency_cm-1": 108, "symmetry": "B1g", "kinetic_energy_and_motion": "Sn 100%"}, {"frequency_cm-1": 114, "symmetry": "B2g", "kinetic_energy_and_motion": "Sn 100%"}, {"frequency_cm-1": 186, "symmetry": "Eg", "kinetic_energy_and_motion": "Mn 91%"}], "optical_modes_by_where_symmetry_allows_them": {"Raman": "A1g + B1g + B2g + 2Eg", "infrared": "A2u + 2Eu", "neither Raman nor infrared": "2A2g + B1u"}}, "ground_state": {"method": "r²SCAN", "program": "dft", "energy_above_hull_meV_per_atom": 49, "magnetic_order": "antiferromagnetic"}, "notes_on_the_results": {"notes": ["In r²SCAN the crystal has no gap, so any laser would be in resonance.", "A separate calculation of its harmonic spectrum, by frozen waves, found no imaginary mode at its own wavevectors.", "The remaining notes are on the crystal's structure and ground state.", "Its volume ends 6% larger than in the measured structure from which it began, which is beyond the usual error.", "In its magnetic order, a distortion shifts atoms by up to 0.03 Å, which is averaged out in the structure that is given."]}, "run_times": {"this_property": ["r²SCAN finite-difference Γ-point phonons with their ground state (24 atoms, 192 k-points, spin-polarised): 63 min on 16 vCPUs (AMD EPYC)."]}}